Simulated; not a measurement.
{"formula": "Mo3Si", "space_group": "Pm-3n", "property": "relaxed structure and ground state", "method": {"name": "r²SCAN+rVV10", "program": "dft", "in_general": "The crystal is relaxed with density functional theory in a plane-wave PAW code, using r²SCAN+rVV10, with spin. That is r²SCAN, a meta-GGA functional, with the nonlocal rVV10 term for dispersion forces. DFT starts from a learned potential's guess (PET-MAD or PET-OMat) where that lies near the starting structure, and from the starting structure too where the guess goes far. A few collinear magnetic orders are tried wherever a moment survives, and the relaxation keeps the starting symmetry unless such an order lowers it. All this is at 0 K, for perfectly ordered crystals, without zero-point energy, spin–orbit coupling or a Hubbard U."}, "values": {"volume_Å3_per_atom": 14.48, "density_g_per_cm3": 9.06, "formation_energy_eV_per_atom": -0.338, "cohesive_energy_eV_per_atom": 6.04, "band_gap_eV": 0.0, "magnetic_order": "none"}, "structure": {"cell": {"a": 4.875}, "sites": [["Mo", "6c", 0.25, 0, 0.5], ["Si", "2a", 0, 0, 0]], "relaxed_in": "r²SCAN+rVV10", "starting_structure": "a measured one from the Crystallography Open Database", "before_relaxation": {"space_group": "Pm-3n", "cell": {"a": 4.889}, "sites": [["Mo", "6c", 0.25, 0, 0.5], ["Si", "2a", 0, 0, 0]]}}, "measured": ["Measured at an unlisted temperature: a = 4.889 Å (Dopovidi Akademii Nauk Ukrains'koi RSR, Seriya A: Fiziko-Tekhnichni ta Matematichni Nauki, page 553, 1970; COD 1539541). The relaxed volume is 0.9% smaller."], "notes_on_the_results": {"notes": ["Relaxed Mo₃Si: space group Pm-3n, 8 atoms in the primitive cell, 14.48 Å³ per atom, 9.06 g/cm³", "Neighbours: Mo has 10 Mo (2 at 2.44 and 8 at 2.99 Å) and 4 Si at 2.73 Å. Si has 12 Mo at 2.73 Å [icosahedron].", "Formation energy: −0.338 eV per atom, from bcc Mo (space group Im-3m) and Si (space group Fd-3m).", "Magnetism: no moments. No lower state came from starting with parallel spins.", "Band gap (r²SCAN+rVV10): none, so it is a metal. The density of states at the Fermi level, averaged over about 0.1 eV, is 0.43 per eV per atom."]}, "run_times": {"this_calculation": ["r²SCAN+rVV10 single point, 5 runs (8 atoms): from 4 s (7×7×7 k-mesh, light settings) to 10 s (7×7×7 k-mesh, spin-polarised, light settings) on 4 vCPUs (Intel Xeon), summing to 32 s.", "r²SCAN+rVV10 relaxation (8 atoms, 500 k-points, 5 steps): 8 s on 4 vCPUs (Intel Xeon).", "r²SCAN+rVV10 single point with band energies (8 atoms, 500 k-points, bands at 85 k-points): 32 s on 4 vCPUs (Intel Xeon).", "Together these used 4.8 vCPU-minutes."]}}